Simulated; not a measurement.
{"formula": "PdPt4Se8", "space_group": "R-3m", "property": "plasma frequency and Fermi velocity", "method": {"name": "r²SCAN", "program": "The DFT code and BoltzTraP2 26.3.1", "known_error": "In our tests on 28 metals, its plasma frequencies missed the measured ones by 13% in the median and were mostly too high, most of all in the magnets Fe and FeSn, at 1.7 and 2.6 times the measured."}, "notes": ["BoltzTraP2 interpolated the bands from 580 irreducible k-points. The sums over the Fermi surface are at 300 K, without spin–orbit coupling. The plasma frequency is Drude's, unscreened. All electrons are taken to have one mean free path λ, which isn't calculated. Correlations that make electrons heavier are left out."], "structure": {"cell": {"a": 7.424, "c": 18.385}, "sites": [["Pd", "3a", 0, 0, 0], ["Pt", "3b", 0, 0, 0.5], ["Pt", "9d", 0.5, 0, 0.5], ["Se", "6c", 0, 0, 0.2387], ["Se", "18h", 0.1611, 0.8389, 0.0933]], "relaxed_in": "r²SCAN", "starting_structure": "a calculated one from the Alexandria database"}, "values": {"plasma_frequency_eV": 2.72, "rms_fermi_velocity_1e5_m_per_s": 6.5, "resistivity_times_mean_free_path_1e-16_ohm_m2": 45.7, "lowest_plasma_frequency_eV": 2.23, "highest_plasma_frequency_eV": 2.93, "resistivity_times_mean_free_path_along_best_axis_1e-16_ohm_m2": 40.1, "resistivity_times_mean_free_path_along_worst_axis_1e-16_ohm_m2": 63.3}, "ground_state": {"method": "r²SCAN", "program": "dft", "energy_above_hull_meV_per_atom": 57, "magnetic_order": "none"}, "notes_on_the_results": {"notes": ["The plasma frequency is 2.93 eV in the ab plane and 2.23 along c, with a root mean square of 2.72. On their own k-mesh, these sums have 0.15 states per eV and atom at the Fermi level.", "The resistivity times λ is 40.1 × 10⁻¹⁶ Ω m² in the ab plane and 63.3 along c, with a harmonic mean of 45.7."]}, "run_times": {"this_property": ["r²SCAN single point with band energies, 7 runs (13 atoms, 196 k-points): from 8 s (bands at 40 k-points) to 86 s (bands at 320 k-points) on 16 vCPUs, summing to 4.1 min.", "BoltzTraP2, band interpolation and Boltzmann transport, 4 runs (13 atoms, 6 bands): from 3 s (40 irreducible k-points) to 4 s (580 irreducible k-points) on 4 vCPUs (Intel Xeon), summing to 13 s.", "Together these used 66 vCPU-minutes."]}}